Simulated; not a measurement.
{"material": "amorphous SiO₂/largely crystalline HfO₂ with an oxide layer of 50% Lu and 50% Nb", "family": "dipole layers between amorphous silica and largely crystalline hafnia", "design": {"dopant": "Nb", "codopant": "Lu", "share": 50}, "added_cations_1e14_per_cm2": {"Lu": 3.63, "Nb": 3.63}, "method": "Learned potentials made this structure. NEP89 quenched the two films, and PET-MAD relaxed them, and then, with every mass set to 25 u, melted the middle of the stack at 5000 K, held it at 3200 K for 4.5 ps, cooled it to 1400 K in 9 ps and then to 100 K, and relaxed it. r²SCAN at 500 eV (PAW, Γ point, dipole correction) then relaxed it for up to 12 steps, towards 0.12 eV/Å. Atoms tagged 0 stayed where the potentials put them, and those tagged 2 moved as one body. The undoped stacks' and crystalline oxides' values were calculated beforehand in the DFT code, with the same PAW files. A threshold shift is the vacuum step of a blank, which is the same stack with a layer of HfO₂, less this stack's.", "check_against_measurements": "This method missed its check: for six elements, differences between mean shifts were 0.32 V off, where 0.25 was allowed and predicting no change gives 0.44. That supports a large change's direction, and not its size. The other quantities are unchecked. No measured shift was compared for Lu. No measured shift was compared for Nb.", "limits": "There is no silicon channel, gate metal or fixed charge, and the layer was put at the interface by hand. The potentials have no explicit long-range electrostatics. PET-MAD's energies favour large dipoles more than r²SCAN's do, so it probably exaggerates differences between layers. The slab's free faces can set its gap. The melt's height is fixed by an assumed volume for each oxide, which the added thickness mostly repeats.", "note": "This is one small glass. Its step scatters from glass to glass by 0.6 to 1.2 V, depending on the layer, so only the mean of many is a prediction. A state's shares are as the DFT code divides it among the atoms, and another division would give other shares.", "zero_of_the_shifts": "The blank only adds HfO₂ to HfO₂, which should shift nothing, yet its vacuum step lies 0.26 ± 0.05 V from that of the stack with no layer, for an unknown cause. So the zero of these shifts is unsure by about that much, and those from the blank were mostly more negative than the measured ones.", "threshold_shift_of_all_cells_V": {"mean": 0.104, "standard_error": 0.074, "cells": 128, "mean_from_the_stack_with_no_layer": 0.369}, "r2SCAN": {"vacuum_step_hafnia_less_silica_eV": -1.024, "slab_gap_eV": 2.485, "highest_filled_state_shares": {"O": 0.94, "Si": 0.0, "Hf": 0.03, "Lu": 0.02, "Nb": 0.0}, "lowest_empty_state_shares": {"O": 0.31, "Si": 0.02, "Hf": 0.01, "Lu": 0.0, "Nb": 0.66}, "threshold_shift_V": -0.358, "largest_force_left_eV_per_angstrom": 0.637, "dopants": {"Lu": {"effective_coordination_number": 5.12, "oxygen_bond_angstrom": 2.185, "share_of_its_oxygens_on_Si": 0.22, "share_of_its_oxygens_on_Hf": 0.67}, "Nb": {"effective_coordination_number": 4.15, "oxygen_bond_angstrom": 1.882, "share_of_its_oxygens_on_Si": 0.44, "share_of_its_oxygens_on_Hf": 0.44}}, "Si_O_Si_bridges": 41, "oxygens_on_one_Si": 14, "O_O_bonds": 0}, "structure_from_the_learned_potentials": {"cell_angstrom": [10.5, 10.5, 30.0], "elements": "O O O O O O O O Si O Si O O O Si O Si O O Si O Si O O Si Si Si O O O Si O O O Si O Si O O O Si O O O O O O O O Si Si Si Si O Si O O O O Si O O Si O Si O Si O O O Si Si Hf O O Hf Hf O O O O Hf O O O O O Hf O Hf O O O O Hf O O Hf O Hf O Hf O O O O O O Hf O O O O Hf Hf Hf O Hf O O Hf O O O Hf O Hf O O O Hf Hf O O Hf O Hf O O O Hf O Hf O Lu Lu O O Nb O Nb O O O Lu O O O O O O Lu O O O Nb O Nb", "tags": "001010101101101100101000000111100101010101101000101000101111001110101011212122221212212111121121211212122211222212112122112122122122112111121211111111111111111111111111", "positions_angstrom": [[5.346, 7.885, 5.814], [6.791, 5.822, 6.215], [6.513, 1.151, 10.381], [0.037, 2.566, 7.03], [5.884, 4.975, 12.377], [3.437, 4.273, 8.449], [0.4, 5.523, 15.821], [1.665, 0.792, 6.062], [2.97, 9.47, 10.591], [9.319, 1.541, 10.118], [1.586, 2.216, 6.824], [7.29, 4.634, 10.274], [0.385, 6.632, 11.919], [2.336, 8.826, 7.56], [7.973, 0.756, 9.785], [1.963, 3.325, 10.487], [7.77, 0.373, 6.663], [4.191, 5.452, 6.19], [7.571, 2.831, 12.363], [1.474, 7.513, 8.037], [4.876, 2.006, 12.291], [8.383, 5.905, 6.484], [7.542, 0.557, 8.258], [5.347, 9.317, 8.01], [9.937, 8.491, 6.274], [5.214, 8.133, 9.125], [2.143, 9.734, 6.199], [0.414, 4.074, 12.425], [4.19, 10.424, 11.069], [3.765, 8.276, 9.81], [9.485, 1.559, 15.689], [5.153, 6.782, 8.21], [8.458, 3.424, 8.349], [2.929, 3.597, 12.999], [2.932, 2.97, 9.264], [1.77, 10.281, 9.929], [5.375, 6.476, 6.613], [7.074, 0.072, 12.583], [8.534, 5.994, 8.109], [2.165, 8.576, 11.753], [9.028, 3.075, 6.851], [8.907, 1.336, 14.146], [9.844, 4.99, 10.14], [8.937, 9.77, 6.364], [2.959, 6.026, 11.649], [9.098, 7.178, 5.737], [3.725, 9.862, 5.758], [1.899, 6.135, 7.257], [6.255, 8.484, 10.4], [8.52, 4.809, 9.22], [7.223, 9.217, 11.56], [2.922, 4.879, 7.018], [5.168, 9.394, 6.382], [10.449, 7.977, 7.728], [7.944, 7.929, 14.234], [0.84, 8.941, 5.495], [8.441, 9.798, 10.599], [1.239, 1.569, 12.326], [0.507, 1.085, 16.031], [1.649, 3.087, 12.083], [6.382, 10.398, 5.949], [2.355, 1.893, 8.21], [1.786, 7.068, 11.208], [4.295, 2.293, 9.792], [7.47, 1.5, 13.34], [8.192, 1.866, 6.155], [4.98, 1.318, 10.842], [2.261, 3.598, 6.226], [1.493, 7.137, 9.615], [8.988, 4.465, 6.0], [10.06, 5.242, 11.736], [7.321, 4.382, 11.89], [3.748, 2.397, 24.08], [1.884, 8.145, 16.087], [2.459, 4.15, 24.45], [3.486, 8.368, 17.283], [1.082, 4.149, 22.98], [10.46, 9.399, 22.683], [7.74, 5.892, 22.489], [7.734, 9.394, 22.489], [4.211, 6.76, 14.086], [3.744, 9.397, 24.081], [8.971, 7.403, 20.339], [5.213, 5.898, 22.682], [4.899, 7.647, 24.501], [6.888, 4.186, 20.816], [2.486, 9.397, 22.497], [3.955, 4.365, 17.634], [6.755, 6.697, 18.319], [6.006, 6.501, 16.568], [5.368, 8.508, 16.562], [7.704, 7.646, 24.441], [3.281, 10.391, 17.606], [3.63, 0.602, 20.463], [1.082, 7.65, 22.982], [8.696, 4.892, 18.565], [2.454, 0.647, 24.452], [2.494, 9.444, 20.369], [9.111, 9.477, 18.887], [3.75, 5.897, 24.078], [2.238, 3.653, 16.83], [6.333, 4.149, 22.975], [3.437, 8.048, 19.285], [10.145, 7.65, 24.505], [4.9, 4.148, 24.502], [2.456, 7.65, 24.453], [1.495, 4.096, 20.796], [5.864, 4.446, 16.961], [8.993, 9.397, 24.073], [2.49, 5.901, 22.496], [10.462, 2.4, 22.684], [5.209, 9.399, 22.685], [6.402, 2.382, 18.877], [8.995, 2.398, 24.073], [2.269, 1.562, 16.916], [10.165, 0.652, 19.324], [4.896, 0.648, 24.504], [2.425, 2.286, 20.257], [7.703, 0.65, 24.438], [10.143, 0.648, 24.502], [10.407, 7.827, 19.075], [6.425, 0.577, 20.822], [7.706, 4.151, 24.451], [6.503, 7.683, 20.855], [6.326, 0.649, 22.972], [7.737, 2.406, 22.49], [7.675, 9.317, 20.36], [10.465, 5.9, 22.689], [10.147, 4.147, 24.504], [3.649, 2.435, 18.556], [1.08, 0.649, 22.98], [8.994, 5.896, 24.076], [8.923, 0.571, 20.836], [3.974, 6.318, 17.014], [6.329, 7.649, 22.972], [1.018, 6.041, 18.77], [2.31, 5.884, 20.312], [1.151, 0.725, 20.842], [1.304, 7.692, 20.847], [2.488, 2.395, 22.498], [7.52, 5.988, 20.027], [5.21, 2.399, 22.684], [7.639, 2.251, 20.426], [9.046, 2.321, 18.974], [0.165, 4.296, 17.6], [0.18, 0.321, 11.09], [7.492, 9.26, 15.056], [3.816, 4.977, 19.497], [4.489, 2.453, 14.084], [8.589, 5.261, 12.434], [0.251, 7.297, 15.695], [8.426, 0.767, 16.683], [6.316, 1.878, 14.432], [7.273, 6.684, 15.014], [7.632, 3.334, 17.478], [7.548, 8.067, 12.643], [5.681, 0.797, 16.708], [9.748, 7.62, 17.173], [3.363, 1.537, 15.18], [9.361, 3.114, 16.186], [9.589, 7.864, 14.286], [5.08, 0.784, 18.909], [6.599, 9.702, 18.601], [1.127, 2.06, 18.656], [1.078, 9.508, 18.939], [6.88, 10.015, 16.729], [4.602, 4.187, 14.669], [4.144, 5.39, 13.047]]}, "structure_after_r2SCAN": {"cell_angstrom": [10.5, 10.5, 30.0], "elements": "O O O O O O O O Si O Si O O O Si O Si O O Si O Si O O Si Si Si O O O Si O O O Si O Si O O O Si O O O O O O O O Si Si Si Si O Si O O O O Si O O Si O Si O Si O O O Si Si Hf O O Hf Hf O O O O Hf O O O O O Hf O Hf O O O O Hf O O Hf O Hf O Hf O O O O O O Hf O O O O Hf Hf Hf O Hf O O Hf O O O Hf O Hf O O O Hf Hf O O Hf O Hf O O O Hf O Hf O Lu Lu O O Nb O Nb O O O Lu O O O O O O Lu O O O Nb O Nb", "tags": "001010101101101100101000000111100101010101101000101000101111001110101011212122221212212111121121211212122211222212112122112122122122112111121211111111111111111111111111", "positions_angstrom": [[5.346, 7.885, 5.814], [6.791, 5.822, 6.215], [6.45, 1.145, 10.371], [0.037, 2.566, 7.03], [5.824, 4.934, 12.237], [3.437, 4.273, 8.449], [-0.052, 5.029, 15.751], [1.665, 0.792, 6.062], [2.92, 9.429, 10.561], [9.252, 1.511, 10.164], [1.586, 2.216, 6.824], [7.281, 4.577, 10.241], [0.318, 6.62, 11.918], [2.336, 8.826, 7.56], [7.914, 0.723, 9.812], [1.912, 3.313, 10.456], [7.77, 0.373, 6.663], [4.191, 5.452, 6.19], [7.427, 2.742, 12.373], [1.474, 7.513, 8.037], [4.808, 1.898, 12.369], [8.383, 5.905, 6.484], [7.542, 0.557, 8.258], [5.347, 9.317, 8.01], [9.937, 8.491, 6.274], [5.214, 8.133, 9.125], [2.143, 9.734, 6.199], [0.402, 4.069, 12.43], [4.126, 10.403, 11.018], [3.737, 8.255, 9.774], [9.2, 1.142, 15.585], [5.153, 6.782, 8.21], [8.458, 3.424, 8.349], [2.915, 3.59, 12.948], [2.932, 2.97, 9.264], [1.698, 10.226, 9.918], [5.375, 6.476, 6.613], [6.745, -0.02, 12.592], [8.534, 5.994, 8.109], [2.14, 8.538, 11.74], [9.028, 3.075, 6.851], [8.644, 0.996, 14.037], [9.837, 4.98, 10.142], [8.937, 9.77, 6.364], [2.868, 5.969, 11.519], [9.098, 7.178, 5.737], [3.725, 9.862, 5.758], [1.899, 6.135, 7.257], [6.206, 8.454, 10.382], [8.52, 4.809, 9.22], [7.08, 9.164, 11.602], [2.922, 4.879, 7.018], [5.168, 9.394, 6.382], [10.449, 7.977, 7.728], [7.667, 7.53, 14.158], [0.84, 8.941, 5.495], [8.325, 9.793, 10.697], [1.223, 1.559, 12.315], [0.274, 0.747, 15.619], [1.617, 3.077, 12.05], [6.382, 10.398, 5.949], [2.355, 1.893, 8.21], [1.707, 7.054, 11.188], [4.272, 2.332, 9.871], [7.236, 1.394, 13.323], [8.192, 1.866, 6.155], [4.928, 1.29, 10.876], [2.261, 3.598, 6.226], [1.428, 7.148, 9.604], [8.988, 4.465, 6.0], [10.015, 5.212, 11.742], [7.266, 4.296, 11.85], [2.902, 1.934, 23.823], [1.5, 7.718, 15.942], [1.613, 3.688, 24.193], [3.097, 7.95, 17.107], [0.237, 3.686, 22.723], [9.614, 8.937, 22.426], [6.894, 5.43, 22.232], [6.889, 8.932, 22.232], [4.064, 6.706, 13.962], [2.899, 8.934, 23.824], [8.124, 7.015, 20.058], [4.368, 5.436, 22.425], [4.053, 7.185, 24.244], [6.114, 3.716, 20.524], [1.641, 8.935, 22.24], [3.36, 4.023, 17.598], [6.027, 6.221, 17.963], [5.394, 5.954, 16.116], [4.98, 8.0, 16.265], [6.859, 7.183, 24.184], [2.809, 10.013, 17.305], [2.845, 0.09, 20.194], [0.236, 7.188, 22.725], [8.028, 4.551, 18.337], [1.608, 0.185, 24.194], [1.62, 9.01, 20.12], [8.048, 8.97, 18.36], [2.904, 5.434, 23.821], [1.685, 3.311, 16.788], [5.488, 3.686, 22.718], [2.613, 7.63, 19.049], [9.299, 7.187, 24.248], [4.055, 3.685, 24.245], [1.611, 7.188, 24.196], [0.754, 3.642, 20.44], [5.252, 3.908, 16.88], [8.147, 8.934, 23.816], [1.644, 5.438, 22.239], [9.617, 1.937, 22.427], [4.363, 8.937, 22.428], [5.906, 1.82, 18.59], [8.149, 1.936, 23.816], [1.835, 1.236, 16.706], [9.33, 0.178, 18.797], [4.051, 0.186, 24.247], [1.651, 1.773, 20.043], [6.857, 0.188, 24.181], [9.298, 0.186, 24.245], [9.602, 7.315, 18.813], [5.655, 0.172, 20.609], [6.86, 3.688, 24.194], [5.665, 7.164, 20.618], [5.48, 0.187, 22.715], [6.891, 1.944, 22.232], [6.792, 8.802, 20.094], [9.62, 5.438, 22.432], [9.302, 3.684, 24.247], [3.052, 2.077, 18.514], [0.234, 0.186, 22.723], [8.149, 5.434, 23.818], [8.141, 0.004, 20.351], [3.414, 5.894, 16.768], [5.483, 7.186, 22.715], [0.291, 5.642, 18.568], [1.565, 5.497, 20.102], [0.327, 0.264, 20.56], [0.466, 7.254, 20.606], [1.642, 1.933, 22.241], [6.711, 5.516, 19.692], [4.365, 1.937, 22.427], [6.996, 1.814, 20.202], [8.546, 2.117, 18.903], [-0.422, 3.787, 17.612], [0.139, 0.299, 11.123], [7.272, 8.796, 15.097], [3.192, 4.75, 19.394], [4.423, 2.491, 14.126], [8.539, 5.145, 12.419], [-0.102, 6.786, 15.561], [8.397, 0.228, 16.705], [6.226, 1.896, 14.53], [6.921, 6.247, 14.776], [7.08, 2.863, 17.227], [7.323, 7.937, 12.6], [5.671, 0.246, 16.586], [9.218, 7.201, 16.876], [3.321, 1.625, 15.268], [8.944, 2.665, 16.094], [9.292, 7.391, 14.135], [4.431, 0.344, 18.726], [5.508, 8.992, 18.535], [0.504, 1.487, 18.321], [0.166, 9.038, 18.683], [6.601, 9.295, 16.826], [4.626, 4.295, 14.539], [4.088, 5.362, 12.869]]}, "run_times": ["melt and quench of 2 cells with the learned potential PET-MAD, 64 runs (168 atoms): 2,389 to 7,216 s each on 4 vCPUs (AMD EPYC, Intel Xeon).", "r²SCAN relaxation, 128 runs (168 atoms): 129 to 948 s each on 16 vCPUs (AMD EPYC, Intel Xeon).", "HSE06 single point, 4 runs (168 atoms): 418 to 875 s each on 16 vCPUs (AMD EPYC, Intel Xeon)."]}